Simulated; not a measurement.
{"formula": "La2TiPt4Ge3", "space_group": "P-4m2", "property": "relaxed structure and formation energy", "method": {"name": "r²SCAN", "program": "our DFT code", "known_error": "On alloys and other crystals with few anions or none in our tests, it missed measured formation enthalpies by 0.05 eV per atom and volumes by 1.5% on average. Its competing phases and elements may have used any of our builds. Put on one zero, their energies agreed within 0.13 meV per atom in nine of ten, but about one magnetic run in fifty ended in another state."}, "notes": ["A learned potential took the relaxation's first steps, and DFT finished it. No distortion of lower symmetry was looked for, except any that an order of spins or orbitals brings, so the crystal may be unstable against one.", "The values with spin–orbit coupling rest on a further run, with no atom moved and the spins started along c. All the others leave it out. In our tests on six compounds, our DFT code and VASP differed by 0.01 eV per atom on average in the coupling's effect on the formation energy.", "The hull is built from a list of measured and predicted phases of these elements, in the same method. Most of those were relaxed by a learned potential and then loosely by DFT, which in a few left the potential's cell as it was.", "In our tests the cohesive energies of 22 transition metals missed by 0.4 eV per atom on average, and a compound carries its elements' errors in proportion.", "The states at the Fermi level are averaged over about 0.1 eV.", "A label such as Pt1 counts that element's sites, in the structure's order.", "Our list of phases has no other structure of this formula, so none was compared."], "caution": "Some of these results are doubtful; see the notes after them.", "structure": {"cell": {"a": 4.352, "c": 10.334}, "sites": [["La", "2g", 0, 0.5, 0.2538], ["Ti", "1a", 0, 0, 0], ["Pt", "1c", 0.5, 0.5, 0.5], ["Pt", "1d", 0, 0, 0.5], ["Pt", "2g", 0, 0.5, 0.8682], ["Ge", "1b", 0.5, 0.5, 0], ["Ge", "2g", 0, 0.5, 0.6289]], "relaxed_in": "r²SCAN", "before_relaxation": {"source": "a calculated one from the Alexandria database", "space_group": "P-4m2", "cell": {"a": 4.394, "c": 10.304}, "sites": [["La", "2g", 0, 0.5, 0.2528], ["Ti", "1a", 0, 0, 0], ["Pt", "1c", 0.5, 0.5, 0.5], ["Pt", "1d", 0, 0, 0.5], ["Pt", "2g", 0, 0.5, 0.8686], ["Ge", "1b", 0.5, 0.5, 0], ["Ge", "2g", 0, 0.5, 0.6283]]}}, "values": {"formation_energy_eV_per_atom": -1.043, "energy_above_hull_meV_per_atom": 58, "cohesive_energy_eV_per_atom": 5.73, "band_gap_eV": 0.0, "states_at_fermi_level_per_eV_per_atom": 0.64, "unenhanced_sommerfeld_coefficient_mJ_per_K2_per_mol_of_atoms": 1.5, "density_g_per_cm3": 11.23, "volume_Å3_per_atom": 19.57, "magnetic_order": "antiferromagnetic", "kind_of_order_is_decided_in_this_method": false, "net_moment_μB_per_formula_unit": 0.0, "formation_energy_with_spin_orbit_eV_per_atom": -1.032, "band_gap_with_spin_orbit_eV": 0.0, "states_at_fermi_level_with_spin_orbit_per_eV_per_atom": 0.64, "dimensions_of_bonding": 3, "is_polar": false, "nearest_neighbours_Å": {"Pt–Ge": 2.47, "Ti–Pt": 2.57, "La–Ge": 3.31}, "neighbours": {"La": "6 Ge (4 at 3.31 and 2 at 3.41 Å), 8 Pt (4 at 3.33 and 4 at 3.35 Å) and 2 Ti at 3.41 Å [1 more Ge at 3.88 Å]", "Ti": "4 Pt at 2.57 Å, 4 Ge at 3.08 Å and 4 La at 3.41 Å [distorted cuboctahedron]", "Pt1 and Pt2": "4 Ge at 2.55 Å, 4 Pt at 3.08 Å and 4 La at 3.35 Å", "Pt3": "3 Ge (1 at 2.47 and 2 at 2.57 Å), 2 Ti at 2.57 Å and 4 La at 3.33 Å", "Ge1": "4 Pt at 2.57 Å, 4 Ti at 3.08 Å and 4 La at 3.41 Å [distorted cuboctahedron]", "Ge2": "5 Pt (1 at 2.47 and 4 at 2.55 Å) and 4 La at 3.31 Å [1 more La at 3.88 Å]"}, "lowest_mixture_of_other_formulas": [{"formula": "LaPtGe", "space_group": "I4_1md", "share_of_atoms": 0.42, "formation_energy_eV_per_atom": -1.206, "structure_is_from": "the Materials Project"}, {"formula": "LaPt2Ge2", "space_group": "P2_1/c", "share_of_atoms": 0.3, "formation_energy_eV_per_atom": -1.045, "structure_is_from": "the Materials Project"}, {"formula": "Ti3Pt5", "space_group": "Ibam", "share_of_atoms": 0.16, "formation_energy_eV_per_atom": -1.021, "structure_is_from": "the Materials Project"}, {"formula": "TiPtGe", "space_group": "F-43m", "share_of_atoms": 0.12, "formation_energy_eV_per_atom": -0.974, "structure_is_from": "the Materials Project"}], "energy_above_that_mixture_meV_per_atom": 58}, "notes_on_the_results": {"notes": ["The formation energy is relative to double hcp La, ω-Ti (lower in r²SCAN than its usual form), fcc Pt and diamond Ge.", "The magnetic order is undecided, since the lowest states are too close to rank with confidence. DFT often gives a metal weak moments that the real one lacks, so this one's may not be real."]}, "run_times": {"relaxation_and_ground_state": ["The learned potential PET-MAD, first guess at the structure, which DFT may not use (10 atoms): 11 s on 4 vCPUs (AMD EPYC).", "Our DFT code, r²SCAN single point, 12 runs (10 atoms): from 15 s (192 k-points, light settings) to 79 s (432 k-points, spin-polarised) on 4 vCPUs (AMD EPYC), summing to 7.5 min.", "Our DFT code, r²SCAN single point, 8 runs (spin-polarised): from 24 s (20 atoms, 98 k-points, light settings) to 1.9 min (40 atoms, 49 k-points, light settings) on 16 vCPUs (AMD EPYC), summing to 8.6 min.", "Our DFT code, r²SCAN relaxation, 3 runs (10 atoms, spin-polarised): from 48 s (432 k-points, 5 steps) to 64 s (196 k-points, 12 steps) on 16 vCPUs (AMD EPYC), summing to 2.8 min.", "Our DFT code, r²SCAN single point with band energies (20 atoms, 256 k-points, bands at 70 k-points, spin-polarised): 1.8 min on 16 vCPUs (AMD EPYC).", "Our DFT code, r²SCAN single point with density of states (20 atoms, 50 k-points, 400-point k-mesh for the density of states, spin-polarised): 46 s on 16 vCPUs (AMD EPYC).", "Our DFT code, r²SCAN+SOC single point with density of states (20 atoms, 50 k-points, 400-point k-mesh for the density of states): 95 s on 16 vCPUs (AMD EPYC).", "Together these used 4.6 vCPU-hours."]}}